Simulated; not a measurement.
{"formula": "Zr4Co7Ge6", "space_group": "Im-3m", "property": "orbital make-up of the electronic states", "method": {"name": "r²SCAN, with Löwdin's projections of the states", "program": "our DFT code", "known_error": "In our tests on 61 crystals, our DFT code and VASP agreed within 0.05 eV on a centre and 1 point on a share nine times in ten, but another choice of orbitals often changes a share by 10 to 60% of itself, and typically moves a centre by 0.1 eV, or by 0.3 for an early metal's d and 0.7 for a metal's p."}, "notes": ["Our DFT code projects the states on free atoms' orbitals, made orthogonal by Löwdin's method, and our own script averages over energy, so counts and shares are approximate.", "A shell's centre is the mean energy of the middle 80% of its filled states, over all its element's atoms, and its marks are the means around their 10% and 90% points. Its count includes its share of the bonds, so a formally empty shell has one too.", "Energies are from the Fermi level, and states are counted down to −12 eV, or −17 for Zr 4d, Ge 4s and Ge 4p. A shell may have gaps between its marks, so its centre is a mean and needn't be a level. Weight in a distant band can pull a mark far out, and the centre too.", "Densities of states are of both spins, and are converged to about 5%, except beside narrow peaks and in dips. Those at the Fermi level are averaged over about 0.1 eV, so beside a steep edge they take in its tail.", "The rest of the states lies in shells that aren't named, such as most elements' outer s, or in no orbital, as between the atoms. Most metals' empty p shells aren't projected on, so their neighbours' counts and shares take in part of that weight.", "The remaining notes are on the crystal's structure and ground state.", "r²SCAN can give a metal moments that are too large, or that the real one lacks, and can choose the wrong order."], "caution": "The crystal's structure or ground state is in some doubt; see the notes after the results.", "structure": {"cell": {"a": 7.852}, "sites": [["Zr", "8c", 0.25, 0.25, 0.25], ["Co", "2a", 0, 0, 0], ["Co", "12d", 0.25, 0, 0.5], ["Ge", "12e", 0.3171, 0, 0]], "relaxed_in": "r²SCAN", "starting_structure": "a calculated one from the Materials Project"}, "values": {"filled_shells": {"Zr 4d": {"electrons_per_atom": 3.2, "centre_eV": -3.0, "lower_mark_eV": -6.9, "upper_mark_eV": -0.9}, "Co 3d": {"electrons_per_atom": 7.9, "centre_eV": -2.15, "lower_mark_eV": -3.9, "upper_mark_eV": -0.9}, "Ge 4s": {"electrons_per_atom": 1.4, "centre_eV": -9.6, "lower_mark_eV": -11.3, "upper_mark_eV": -5.4}, "Ge 4p": {"electrons_per_atom": 3.0, "centre_eV": -3.88, "lower_mark_eV": -6.6, "upper_mark_eV": -1.5}}, "states_at_the_fermi_level_per_eV_per_atom": 0.4, "mean_states_per_eV_per_atom_in_ranges_from_the_fermi_level": {"−1.5 to 0 eV": 0.82, "−0.3 to 0 eV": 0.23, "0 to 0.3 eV": 0.48, "0 to 1.5 eV": 0.6}, "shares_at_the_fermi_level_percent": {"Co 3d": 60, "Zr 4d": 26, "Ge 4p": 10, "Ge 4s": 1, "the rest": 2}, "states_at_the_fermi_level_per_eV_per_atom_of_its_element": {"Zr 4d": 0.45, "Co 3d": 0.58, "Ge 4s": 0.014, "Ge 4p": 0.11}}, "ground_state": {"method": "r²SCAN", "program": "our DFT code", "energy_above_hull_meV_per_atom": 0, "magnetic_order": "ferrimagnetic"}, "notes_on_the_results": {"notes": ["Within 1.5 eV of the Fermi level the density of states, per eV and atom and averaged over about 0.1 eV, is highest (1.52) at the lower end of that range. Within 1.5 eV of the Fermi level it is lowest (0.16) at −0.20 eV.", "The remaining notes are on the crystal's structure and ground state.", "A non-collinear magnetic order, of which none was calculated, is likely to be lower.", "In its magnetic order, a distortion strains the crystal by up to 0.4% and shifts atoms by up to 0.02 Å, which is averaged out in the structure that is given."]}, "run_times": {"this_property": ["Our DFT code, r²SCAN single point with density of states (17 atoms, 7×7×7 k-mesh, 12×12×12 k-mesh for the density of states, spin-polarised): 1.8 min on 16 vCPUs (AMD EPYC)."]}}